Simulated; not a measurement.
{"formula": "ZrNiSi", "space_group": "Pnma", "property": "electron–phonon coupling and superconductivity", "method": {"name": "An attempt at harmonic phonons and their coupling to the electrons by linear response in r²SCAN, without spin–orbit coupling, and then at the isotropic Eliashberg equations, with an assumed μ* of 0.13, the conventional value (arXiv:cond-mat/9604124), which we take at the phonons' root mean square energy", "program": "dft"}, "notes": ["The DFT code relaxed the crystal again in r²SCAN, where its volume is the same. Linear response gave its harmonic phonons and their coupling to the electrons, on a mesh that stands for a supercell 11 Å wide. The electrons' smearing of 0.4 eV, with which the phonons were calculated, can hide a weak charge-density wave. For the sums over the Fermi surface, the phonons and their coupling were interpolated onto a much denser mesh."], "caution": "Some of these results are doubtful; see the notes after them.", "values": {"electron_phonon_coupling_lambda": null, "superconducting_temperature_K": null}, "structure": {"cell": {"a": 6.467, "b": 3.799, "c": 7.252}, "sites": [["Zr", "4c", 0.0152, 0.25, 0.187], ["Ni", "4c", 0.1396, 0.25, 0.5613], ["Si", "4c", 0.2747, 0.25, 0.8885]], "relaxed_in": "r²SCAN", "starting_structure": "a calculated one from the Materials Project"}, "ground_state": {"method": "r²SCAN", "program": "dft", "energy_above_hull_meV_per_atom": 0, "magnetic_order": "none"}, "notes_on_the_results": {"notes": ["No value is given. It is a semimetal or a poor metal, with a plasma energy of 1.2 eV in r²SCAN, whose few carriers depend too much on the functional and the mesh.", "The run's numbers follow all the same. They may be far off.", "Coupling: λ = 0.06, with 0.11 states per eV per atom at r²SCAN's Fermi level. The density of states is averaged over much less than 0.1 eV, and a mean over that range differs from it. The phonons that couple have a logarithmic mean of 23.8 meV and a root mean square of 28.1 meV, so λ⟨ω²⟩ = 47 meV². That product goes inversely as the mass of the atoms that move, so it weighs light atoms most, and compares the strength of scattering only between crystals of like masses. The highest phonon is 51.1 meV.", "Phonons under 22.7 meV give half of λ. By wavevector, the 7% of the zone that couples most strongly gives half. The three lowest of the 36 branches give 6%. By the atoms that move, Zr gives 0.02, Ni gives 0.02 and Si gives 0.01.", "Transition: the isotropic Eliashberg equations give none down to 0.1 K with an assumed repulsion of μ* = 0.13, or even 0.10.", "The coupling makes the electrons 1 + λ = 1.06 times as heavy, and with that their heat capacity over the temperature is γ = 0.83 mJ/(mol K²) per formula unit. The bands alone give a plasma energy of E = 1.2 eV and a Fermi speed of v = 0.26 × 10⁶ m/s, in the mean over directions. With no isotropic transition, no gap, penetration depth or coherence length is given.", "With an eighth of the points on the mesh for the Fermi surface, λ comes out 2% lower. The density of states on the mesh for the Fermi surface is 22% below the converged one, so λ is probably about as much too low. The figure that is given for the states at the Fermi level is the converged one, and not the mesh's. The phonons' own mesh wasn't refined. At q = (0, 0, 0.5), q = (0, 0.5, 0), q = (0, 0.5, 0.5), q = (0.5, 0, 0.5), q = (0.5, 0.5, 0) and q = (0.5, 0.5, 0.5) in the reciprocal axes of the cell that is given, where a distortion would double the primitive cell, the phonons are merely interpolated, so an instability there could be missed.", "The remaining notes are on the crystal's structure and ground state.", "Learned potentials relaxed some other structures of this formula and put them higher, and DFT didn't calculate them, so one may still be lower."], "on_the_method": {"known_error": "In our tests on 39 superconductors it gave 0.3 to 5.5 times the measured transition temperature, and typically 1.3 times, on 20 its λ was typically 1.5 times the value inferred from experiment, and a few metals that hardly superconduct, or don't, got transitions of up to 12 K. Those runs had passed the checks that this one failed."}}, "run_times": {"this_property": ["r²SCAN single point, 2 runs (12 atoms): 7 s (54 k-points) and 26 s (500 k-points) on 4 vCPUs (AMD EPYC).", "r²SCAN relaxation (12 atoms, 224 k-points, 3 steps): 9 s on 16 vCPUs (AMD EPYC).", "r²SCAN DFPT electron–phonon coupling with its ground state, Boltzmann resistivity and Eliashberg equations (12 atoms, 324 k-points, 12-point q-mesh, 6,144-point fine k- and q-mesh): 51 min on 60 vCPUs (Intel Xeon).", "Together these used 51 vCPU-hours."]}}